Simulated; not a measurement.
{"material": "amorphous Sn₇₈Zn₂₂ oxide", "family": "amorphous oxide semiconductors", "design": {"base": "Sn", "second": "Zn", "second_percent": 22, "third": null, "third_percent": 0, "fourth": null, "fourth_percent": 0}, "nominal_atomic_percent": {"O": 64.03, "Sn": 28.06, "Zn": 7.91}, "method": "One cell of this glass, which learned potentials quenched from the melt and DFT then relaxed. One cell's values scatter about the glass's. Springs kept the hot anions from pairing. So fast a quench leaves more disorder than a real glass has, and the composition may really crystallise or unmix. VASP then calculated the cells in r²SCAN+rVV10 at one k-point, without spin. A cell counts as relaxed if no force is over 0.15 eV/Å. A learned potential proposes how the ions follow a strain or a field, and directions in which it slides are pinned. That can leave one cell's modulus a fifth too high. The moduli are Voigt's averages, an upper bound. Neighbours are counted within 1.32 times the cation's usual distance to its three nearest anions, and their means are over the cations. The mean bond length averages each kind of bond's median. The formation energy is from the elements' crystals and molecules, whose runs had their own cutoff and k-meshes, with no correction. The electrons' responses are plain r²SCAN's. ε∞ is from our DFT code, by perturbation theory on a 3×3×3 mesh, with the cells as VASP had relaxed them. The ions' part of κ is VASP's, with Born charges from a finite field at one k-point. The spectrum is VASP's, of independent electrons on a 3×3×3 mesh, with the empty bands raised by HSE06's shift. Tauc's line is fitted where α is 30,000 to 200,000 per cm, and no gap is given where it ends well below the cells' lowest transitions. The index is at 633 nm, from our DFT code's ε∞, with that spectrum's dispersion.", "check_against_measurements": {"summary": "Against measurements on dense films and bulk glasses of oxides and oxynitrides, this method's mean error, and its root-mean-square error in a change, were: density 1% low and 5% (45 cases); Young's modulus 18% low and 21% (29 cases); index 1% high and 3% (34 cases); dielectric constant κ 3% low and 37% (76 cases); Tauc gap 13% low and 23% (31 cases, and 1 with no value). Over amorphous materials of all sorts, they were 1% high and 2% for 50 bond lengths, and 1% high and 13% for 53 coordination numbers. No formation energy or thermal conductivity was compared. Those cases had ε∞ from VASP's finite field at one k-point, so the index and κ with our DFT code's ε∞ haven't been compared with measurements.", "properties": {"density": {"bar": "met", "least_change_taken_as_resolved": "12%"}, "Young's modulus": {"bar": "missed, with an error in a change of 21% (23% among films), against a bar of 11% and 64% for predicting no change", "least_change_taken_as_resolved": "26%"}, "refractive index": {"bar": "missed, with an error in a change of 4.1% among films, against a bar of 3.5% and 19% for predicting no change", "least_change_taken_as_resolved": "7%"}, "dielectric constant κ": {"bar": "missed, with an error in a change of 37% (45% among films), against a bar of 15% and 90% for predicting no change", "least_change_taken_as_resolved": "57%"}, "mean bond length": {"bar": "missed, with an error in a change of 2.7% among films, against a bar of 2% and 22% for predicting no change", "least_change_taken_as_resolved": "4%"}, "mean coordination number": {"bar": "missed, with an error in a change of 13% (15% among films), against a bar of 10% and 69% for predicting no change", "least_change_taken_as_resolved": "17%"}}}, "atoms_in_the_cell": {"O": 64, "Sn": 28, "Zn": 8}, "density_g_per_cm3": 6.538, "youngs_modulus_gpa": 123.931, "mean_coordination": 5.667, "mean_bond_length_angstrom": 2.062, "formation_energy_ev_per_atom": -1.72, "static_dielectric_constant": 16.017, "refractive_index": 2.156, "bulk_modulus_gpa": 105.955, "shear_modulus_gpa": 47.481, "electronic_dielectric_constant": 4.393, "hse06_gap_between_levels_at_gamma_ev": 2.108, "failures": [], "structure_from_the_learned_potential": {"cubic_cell_side_angstrom": 10.707, "positions_angstrom": {"O": [[10.626, 0.307, 4.354], [6.133, 7.426, 1.44], [0.773, 9.704, 7.55], [7.52, 0.284, 4.259], [5.086, 6.786, 6.148], [3.093, 3.565, 2.535], [9.213, 0.459, 6.828], [5.615, 5.086, 2.464], [3.132, 8.728, 7.06], [5.342, 5.511, 10.322], [8.851, 5.008, 1.653], [8.613, 7.8, 1.052], [6.728, 5.214, 7.678], [7.398, 2.182, 6.247], [6.783, 7.809, 4.106], [2.555, 6.616, 8.598], [0.472, 7.391, 0.022], [5.21, 10.614, 9.728], [3.644, 9.082, 2.031], [2.438, 9.4, 10.146], [8.324, 9.714, 8.867], [7.729, 5.442, 4.522], [7.619, 4.37, 10.261], [5.382, 4.097, 4.907], [9.133, 8.509, 3.562], [5.137, 1.433, 3.83], [10.491, 2.817, 5.361], [10.215, 5.926, 4.588], [10.52, 8.261, 5.705], [0.982, 3.987, 0.304], [3.908, 2.773, 10.175], [5.312, 7.947, 8.85], [9.289, 2.408, 8.938], [4.289, 4.37, 7.672], [8.07, 7.564, 6.836], [2.714, 6.414, 0.709], [4.756, 9.786, 4.79], [0.987, 1.835, 2.289], [3.553, 1.013, 1.665], [0.536, 4.27, 3.053], [0.998, 1.569, 7.591], [10.261, 7.455, 8.254], [6.386, 2.376, 8.782], [6.452, 10.491, 7.245], [2.099, 6.633, 5.833], [0.894, 9.772, 2.027], [8.456, 2.621, 3.555], [7.894, 7.096, 9.473], [2.252, 9.389, 4.575], [4.77, 1.903, 6.702], [1.176, 7.429, 2.928], [9.272, 4.531, 6.861], [9.081, 2.022, 0.969], [9.975, 5.244, 9.572], [3.8, 6.69, 3.772], [1.28, 4.41, 8.133], [6.173, 2.58, 1.538], [1.142, 1.43, 10.551], [8.792, 10.47, 1.931], [3.069, 0.332, 8.099], [2.595, 1.259, 4.732], [10.414, 10.131, 10.248], [2.291, 4.204, 5.014], [6.24, 10.319, 1.938]], "Sn": [[9.081, 1.334, 5.052], [3.486, 10.67, 3.387], [2.418, 2.564, 0.897], [1.98, 8.271, 1.118], [10.573, 3.167, 7.49], [9.477, 3.715, 0.041], [1.401, 2.68, 4.042], [8.694, 7.217, 4.991], [9.26, 4.479, 3.542], [9.503, 8.353, 10.053], [1.346, 7.774, 7.313], [8.656, 5.906, 8.071], [4.938, 6.118, 8.372], [1.299, 0.119, 9.106], [3.725, 8.059, 5.306], [1.554, 5.824, 4.012], [10.511, 0.568, 1.239], [7.461, 1.236, 2.259], [0.336, 9.109, 3.889], [4.532, 1.478, 8.731], [5.742, 6.044, 4.295], [5.917, 0.601, 5.512], [7.882, 1.012, 8.223], [1.321, 5.659, 9.92], [4.981, 3.253, 3.053], [5.996, 3.563, 6.787], [7.347, 6.128, 0.527], [7.444, 8.786, 2.391]], "Zn": [[6.826, 8.712, 8.035], [4.635, 10.276, 0.77], [4.484, 6.325, 1.335], [5.836, 3.549, 10.48], [3.91, 9.235, 8.839], [2.612, 4.757, 6.816], [1.948, 0.299, 6.31], [9.532, 9.284, 7.131]]}}, "structure_relaxed_by_dft": {"cubic_cell_side_angstrom": 10.735, "positions_angstrom": {"O": [[10.634, 0.305, 4.35], [6.154, 7.453, 1.457], [0.771, 9.713, 7.588], [7.533, 0.286, 4.275], [5.103, 6.807, 6.164], [3.106, 3.571, 2.547], [9.216, 0.448, 6.838], [5.636, 5.108, 2.476], [3.138, 8.747, 7.079], [5.361, 5.532, 10.349], [8.865, 5.021, 1.666], [8.627, 7.832, 1.045], [6.766, 5.221, 7.69], [7.422, 2.195, 6.263], [6.814, 7.84, 4.118], [2.532, 6.628, 8.61], [0.466, 7.407, 0.028], [5.215, 10.636, 9.745], [3.651, 9.11, 2.029], [2.437, 9.413, 10.163], [8.338, 9.746, 8.901], [7.752, 5.463, 4.528], [7.643, 4.386, 10.29], [5.412, 4.118, 4.922], [9.169, 8.506, 3.555], [5.15, 1.449, 3.844], [10.521, 2.809, 5.384], [10.245, 5.943, 4.601], [10.544, 8.286, 5.719], [0.995, 4.001, 0.316], [3.925, 2.772, 10.21], [5.332, 7.968, 8.85], [9.298, 2.425, 8.944], [4.309, 4.389, 7.689], [8.091, 7.585, 6.852], [2.725, 6.437, 0.705], [4.756, 9.819, 4.802], [0.987, 1.841, 2.301], [3.557, 1.013, 1.674], [0.532, 4.281, 3.06], [0.967, 1.544, 7.615], [10.283, 7.464, 8.278], [6.402, 2.373, 8.814], [6.473, 10.523, 7.253], [2.097, 6.659, 5.84], [0.895, 9.797, 2.032], [8.489, 2.627, 3.561], [7.92, 7.103, 9.503], [2.25, 9.415, 4.589], [4.783, 1.909, 6.721], [1.193, 7.452, 2.94], [9.34, 4.567, 6.876], [9.099, 2.022, 0.956], [10.011, 5.25, 9.597], [3.824, 6.713, 3.781], [1.313, 4.384, 8.179], [6.202, 2.597, 1.56], [1.154, 1.428, 10.584], [8.826, 10.507, 1.953], [3.072, 0.343, 8.122], [2.591, 1.261, 4.737], [10.445, 10.154, 10.28], [2.285, 4.221, 5.034], [6.272, 10.352, 1.925]], "Sn": [[9.101, 1.336, 5.068], [3.482, 10.694, 3.396], [2.424, 2.571, 0.905], [1.981, 8.295, 1.117], [10.613, 3.174, 7.516], [9.497, 3.73, 0.05], [1.397, 2.691, 4.059], [8.724, 7.238, 5.006], [9.284, 4.496, 3.553], [9.528, 8.378, 10.076], [1.346, 7.793, 7.333], [8.694, 5.925, 8.092], [4.987, 6.127, 8.393], [1.304, 0.117, 9.133], [3.734, 8.082, 5.321], [1.548, 5.838, 4.022], [10.542, 0.572, 1.243], [7.483, 1.242, 2.278], [0.333, 9.136, 3.896], [4.542, 1.483, 8.754], [5.764, 6.073, 4.306], [5.922, 0.606, 5.524], [7.9, 1.014, 8.241], [1.323, 5.674, 9.955], [4.998, 3.275, 3.068], [6.012, 3.571, 6.801], [7.356, 6.146, 0.529], [7.473, 8.815, 2.399]], "Zn": [[6.847, 8.741, 8.042], [4.647, 10.304, 0.769], [4.49, 6.363, 1.361], [5.855, 3.554, 10.518], [3.918, 9.252, 8.858], [2.621, 4.792, 6.839], [1.951, 0.3, 6.325], [9.559, 9.314, 7.147]]}}, "run_times": ["melt and quench on the learned potential PET-MAD-S 1.6, 3 runs (100 atoms): 2,431 to 4,134 s each on 16 vCPUs (Intel Xeon).", "r²SCAN response to a field in our DFT code, 4 runs (100 atoms): 27 to 37 s each on one H100."]}